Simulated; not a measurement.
{"formula": "CoNi12Sb3", "space_group": "P4/mmm", "property": "magnetic ground state among collinear orders", "method": {"name": "r²SCAN", "program": "dft", "known_error": "On metals of V to Ni other than oxides and halides in our tests, it told rightly whether a magnet has a net moment or is an antiferromagnet in 82 of 96, made strong magnets' net moments 14% too large on average, and gave moments to 13 of 22 that have no magnetic order. Its competing phases and elements may have used any of our builds. Put on one zero, their energies agreed within 0.13 meV per atom in nine of ten, but about one magnetic run in fifty ended in another state."}, "notes": ["The moments are spins alone, and a site's is that within a sphere whose radius is about 0.4 of its atom's shortest bond.", "A label such as Ni1 counts that element's sites, in the structure's order.", "The values with spin–orbit coupling rest on a further run, with no atom moved and the spins started along c. All the others leave it out.", "Moments that are too large can reverse the polarisation's sign, as they do in iron.", "r²SCAN puts the magnetic metals Cr, Fe and Co too low in energy beside many of their compounds, so one that has been made can seem unstable, most of all where that element is among its competing phases.", "In our tests r²SCAN made most magnetic metals' net moments too large, a few by over half. A weak moment can be several times too large, and even a large one may not be real."], "caution": "Some of these results are doubtful; see the notes after them.", "values": {"magnetic_order": "ferromagnetic", "kind_of_order_is_decided_in_this_method": false, "net_moment_μB_per_formula_unit": 3.87, "magnetisation_T": 0.23, "site_moments_μB": {"Co": 2.11, "Ni1": 0.81, "Ni4": 0.4, "Ni5": -0.09}, "spin_polarisation_at_fermi_level_percent": -48, "with_spin_orbit": {"sizes_of_spin_moments_μB": {"Co": 2.11, "Ni": {"from": 0.0, "to": 0.82}}, "net_spin_moment_μB_per_formula_unit": 4.16}, "without_it_on_the_same_k_points": {"sizes_of_spin_moments_μB": {"Co": 2.11, "Ni": {"from": 0.0, "to": 0.83}}, "net_spin_moment_μB_per_formula_unit": 4.2}, "list_of_orders": [{"order": "parallel spins", "energy_meV_per_magnetic_atom": 0}, {"order": "spins opposed in none of the Co–Ni1 pairs at 2.59 Å, none of the Co–Co pairs at 3.67 Å and half at 14.40 Å", "energy_meV_per_magnetic_atom": 0.2}, {"order": "spins opposed in none of the Co–Ni1 pairs at 2.59 Å, none of the Co–Co pairs at 3.67 Å and all at 14.40 Å", "energy_meV_per_magnetic_atom": 6.9}]}, "structure": {"cell": {"a": 3.668, "c": 14.397}, "sites": [["Co", "1a", 0, 0, 0], ["Ni", "1c", 0.5, 0.5, 0], ["Ni", "1d", 0.5, 0.5, 0.5], ["Ni", "2h", 0.5, 0.5, 0.2463], ["Ni", "4i", 0, 0.5, 0.1136], ["Ni", "4i", 0, 0.5, 0.3717], ["Sb", "1b", 0, 0, 0.5], ["Sb", "2g", 0, 0, 0.2399]], "relaxed_in": "r²SCAN", "starting_structure": "a calculated one from the Alexandria database"}, "ground_state": {"method": "r²SCAN", "program": "dft", "energy_above_hull_meV_per_atom": 48}, "notes_on_the_results": {"notes": ["By their coarse meshes of k-points, the list's energies can be several meV off.", "The polarisation is averaged over about 0.1 eV, and is negative since it favours the minority spin.", "The magnetic order is undecided, since the lowest states are too close to rank with confidence. One of them has opposed spins and no net moment, and the values are for another.", "This is the lowest state found from 12 collinear starts. The list's distances and energies, per magnetic atom, are from rougher runs with fewer k-points, on the structure relaxed from parallel spins. With the full k-points, and relaxed only where that promised a gain, the best other state of short period (spins opposed in none of the Co–Ni1 pairs at 2.59 Å, none of Co–Co at 3.67 Å and all at 14.40 Å) lies 0.6 meV per magnetic atom higher. An order that turns over less often, as with two layers up and two down, or unevenly, as with one spin in four, lies closer to parallel spins, at +0.4 meV per magnetic atom with the full k-points, but isn't counted as the best other state. The list leaves out further states, from +30 up. The atoms that count as magnetic here are all of the Co and 1/12 of the Ni."]}}